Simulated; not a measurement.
{"formula": "La4SnAs2S", "space_group": "P2/m", "property": "electric field gradients and quadrupole couplings", "method": {"name": "r²SCAN+rVV10", "program": "dft", "known_error": "In our tests on 74 crystals, 83 quadrupole couplings of various elements lay typically 10% from the measured ones, and within 25% four times in five, though small ones can be far off."}, "notes": ["The gradients are for atoms at rest. Vzz is the tensor's principal value of largest size. A coupling is the size of eQVzz/h, for the isotope's tabulated quadrupole moment Q (Stone, IAEA, INDC(NDS)-0833, 2021). A site's number counts its element's sites in the structure's order.", "Spin–orbit coupling is left out, which can move the gradients at and beside Sn. In our tests it moved some heavy elements' by next to nothing, and Bi's in Bi₂Se₃ by over half."], "caution": "Some of these results are doubtful; see the notes after them.", "values": {"sites": {"La1": {"Vzz_1e21_V_per_m2": -6.55, "asymmetry": 0.01, "isotope": "139La", "quadrupole_coupling_size_MHz": 32.6, "highest_NQR_line_MHz": 6.99}, "La2": {"Vzz_1e21_V_per_m2": 5.87, "asymmetry": 0.0, "isotope": "139La", "quadrupole_coupling_size_MHz": 29.3, "highest_NQR_line_MHz": 6.27}, "Sn": {"Vzz_1e21_V_per_m2": 6.12, "asymmetry": 0.24}, "As1": {"Vzz_1e21_V_per_m2": 1.18, "asymmetry": 0.28, "Vzz_axis": "at 49° to its shortest bond (to La)", "isotope": "75As", "quadrupole_coupling_size_MHz": 8.88, "highest_NQR_line_MHz": 4.5}, "As2": {"Vzz_1e21_V_per_m2": -1.48, "asymmetry": 0.38, "Vzz_axis": "at 51° to its shortest bond (to La)", "isotope": "75As", "quadrupole_coupling_size_MHz": 11.1, "highest_NQR_line_MHz": 5.71}, "S": {"Vzz_1e21_V_per_m2": -1.19, "asymmetry": 0.01, "isotope": "33S", "quadrupole_coupling_size_MHz": 2.0, "highest_NQR_line_MHz": 1.0}}}, "structure": {"cell": {"a": 7.606, "b": 4.37, "c": 7.629, "beta": 109.28}, "sites": [["La", "2m", 0.2524, 0, 0.7442], ["La", "2n", 0.2603, 0.5, 0.259], ["Sn", "1a", 0, 0, 0], ["As", "1f", 0, 0.5, 0.5], ["As", "1g", 0.5, 0, 0.5], ["S", "1e", 0.5, 0.5, 0]], "relaxed_in": "r²SCAN+rVV10", "starting_structure": "a calculated one from the Alexandria database"}, "ground_state": {"method": "r²SCAN+rVV10", "program": "dft", "energy_above_hull_meV_per_atom": 69, "magnetic_order": "none"}, "notes_on_the_results": {"notes": ["By Löwdin's projections, As1's p orbital along the axis of Vzz holds 1.32 electrons, and the two across it 1.32 each on average; As2's p orbital along the axis of Vzz holds 1.31 electrons, and the two across it 1.31 each on average. These counts move charge from anions to cations, so they compare only between sites with like neighbours, and to about 0.03 electron. In our tests an imbalance of under 0.2 electron followed the gradient poorly.", "At La1, La2, Sn and S, a coarser mesh of k-points may change the gradient by up to a quarter, or by 0.04 × 10²¹ V/m² where it is small."]}, "run_times": {"this_property": ["r²SCAN+rVV10 single point with electric field gradients, 2 runs (8 atoms): 18 s (768 k-points) and 41 s (1,760 k-points) on 16 vCPUs (AMD EPYC).", "r²SCAN+rVV10 single point (8 atoms, 384 k-points): 18 s on 16 vCPUs (AMD EPYC).", "Together these used 21 vCPU-minutes."]}}